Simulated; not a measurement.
{"formula": "Zr8Sn2Sb", "space_group": "C2/m", "property": "optical response and colour of a metal", "method": {"name": "r²SCAN", "program": "dft", "known_error": "In our tests on 21 metals, its reflectance near 633 nm missed the measured one by 4 percentage points in the median, but by 19 to 28 in copper, TiN and AuAl₂, and in an earlier test by 38 in VN."}, "notes": ["The spectrum is that of independent particles, without local fields or spin–orbit coupling. The free electrons' damping isn't calculated, but taken as 0.1 eV. The transitions between bands are smeared by 0.1 eV, and their lifetimes, which would smooth peaks and dips, are left out.", "A reflectance is a flat surface's at normal incidence, and the colour is that of its mirror reflection in daylight. They and ε are means over polarisations. The film is free-standing and has that mean ε, and the sunlight is AM1.5G. The sphere is far smaller than the wavelength, and a value for a range is a mean over photon energy.", "The lowest plasmon is taken as the first energy at which ε₁ rises through zero with an ε₂ under 2, or under 5 if that zero is sharp. The strongest peak of energy loss can lie far higher. Over 8 eV ε₁ often grazes zero, so the plasmon can be many eV wide, and another zero could have counted. Its energy hasn't been tested against measurement."], "structure": {"cell": {"a": 15.736, "b": 4.526, "c": 7.497, "beta": 111.68}, "sites": [["Zr", "4i", 0.0912, 0, 0.4438], ["Zr", "4i", 0.1785, 0, 0.916], ["Zr", "4i", 0.3521, 0, 0.7944], ["Zr", "4i", 0.4579, 0, 0.2498], ["Sn", "4i", 0.2863, 0, 0.3465], ["Sb", "2a", 0, 0, 0]], "relaxed_in": "r²SCAN", "starting_structure": "a calculated one from the Alexandria database"}, "values": {"unscreened_plasma_energy_of_free_electrons_eV": 2.55, "least_unscreened_plasma_energy_over_polarisations_eV": 2.1, "polarisation_of_plasmon_and_onset": "in the direction in which the crystal conducts best", "lowest_plasmon_eV": 16.56, "interband_onset_eV": null, "reflectance_percent": {"450 nm": 51, "550 nm": 53, "633 nm": 56, "650 nm": 57}, "permittivity_at_633_nm": {"ε1": -0.88, "ε2": 23}, "interband_ε2": {"0.5 eV": 75, "0.75 eV": 46, "1 eV": 33, "1.25 eV": 31, "1.5 eV": 30, "2 eV": 22, "3 eV": 15, "5 eV": 9.6}, "plasmonic_quality_−ε1/ε2_at_633_nm": 0.04, "colour_CIELAB": {"L*": 78, "a*": 1, "b*": 3, "C*": 3}, "sunlight_absorbed_by_an_opaque_piece_percent": 43, "daylight_through_a_10_nm_film_percent": 22, "width_of_hyperbolic_range_eV": 0.0, "absorption_of_a_small_sphere_in_water_um2_per_um3": {"400 to 700 nm": 14, "700 to 1350 nm": 4.5}, "mean_interband_ε2_from_800_to_2500_nm": 39}, "ground_state": {"method": "r²SCAN", "program": "dft", "energy_above_hull_meV_per_atom": 110, "magnetic_order": "none"}, "notes_on_the_results": {"notes": ["The free electrons' plasma energy is 2.55 eV (2.8 along b, 2.7 at 18° from a and 2.1 at 40° from c). The plasmon is given for light polarised in the direction in which the crystal conducts best. That polarisation's ε₁ first rises through zero at 0.88 eV, but with an ε₂ of 40 that is too damped to count as a plasmon. The lowest zero that is sharp, or has little loss, is the plasmon at 16.56 eV.", "For light polarised in the direction in which the crystal conducts best, the ε₂ of the transitions between bands is already over 1 at 0.3 eV, the lowest energy that is looked at, so no onset is given. A clear window, in which it stays under 1 just above the plasmon, is looked for only where the plasmon lies under 5 eV.", "At 633 nm, by axis, ε is −3.6 + 24i at 34° from c, −2.1 + 23i along b and 3.0 + 21i at 55° from a. Depending on the polarisation, the reflectance runs from 52 to 59%, a contrast of 8 points by the unrounded values.", "The absorption of a small sphere of it in water has no strong, clear peak between 0.5 and 5 eV, but rises to 55 μm² per μm³ by 5 eV. The sphere's plasmon needs ε₁ near −3.5 and a small ε₂.", "From 1.63 eV to 3.68 eV, ε₁ is negative for one polarisation and positive for another, and that is the widest of several such stretches. But to count as hyperbolic it has to be larger in size than ε₂ in both, and no such range is 0.05 eV wide. Within that stretch it comes nearest at 2.04 eV, where ε is −4.0 + 23i at 30° from a and 3.6 + 21i at 52° from c."]}, "run_times": {"this_property": ["r²SCAN single point with independent-particle optics (11 atoms, 270 k-points, 182 bands, k·p interpolation between the k-points): 68 s on 16 vCPUs (AMD EPYC)."]}}